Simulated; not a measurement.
{"series": "Loss of NCMe from M(OMe)4(NCMe) as a neutral molecule, in the gas", "what_changes": "the central atom, M", "about": "These values are gathered from the members' own records, and the series may have further members that aren't given here. A pair of members is compared in the methods that have both. The methods disagree on it if two put it in opposite orders, each by more than any stated margin, and it's otherwise too close to tell if one is within that margin. Signs are counted likewise. A percentage is null where the mean size is within the margin. Agreement between methods doesn't show that they're right.", "quantities": [{"quantity": "the reaction's enthalpy at 298 K, in kJ/mol", "methods_and_checks": ["Single points, in Gaussian bases, on PBE0-D3(BJ) structures, with shared vibrational and spin–orbit terms. CCSD(T) is in a triple-zeta basis, with MP2's correction to quadruple zeta. A member may never have been made. The check that follows covers only the members that are marked as within it. On 25 measured binding enthalpies of neutral ligands (mostly CO on transition metals, and amines and ethers on group 13), ωB97M-V is off by a mean of 13 kJ/mol (12%), and misses the marks that were set beforehand."], "members": [{"member": "Ti(OMe)4(NCMe)", "note": "In the lowest form found, NCMe is only loosely held, over 1.3 times the sum of the covalent radii from the centre.", "ωB97M-V": 22.4, "PBE0-D3(BJ)": 23.0, "r²SCAN-D4": 21.7, "ωB97M(2)": 22.5, "CCSD(T)": 24.9}, {"member": "Zr(OMe)4(NCMe)", "ωB97M-V": 26.4, "PBE0-D3(BJ)": 24.6, "r²SCAN-D4": 29.0, "ωB97M(2)": 25.4, "CCSD(T)": 25.9}, {"member": "Hf(OMe)4(NCMe)", "ωB97M-V": 27.6, "PBE0-D3(BJ)": 25.2, "r²SCAN-D4": 29.8, "ωB97M(2)": 27.8, "CCSD(T)": 26.3}], "agreement": {"margin": 4.0, "all methods": {"on_each_member's_sign": {"agree": 3, "disagree": 0}, "on_each_pair's_order": {"agree": 0, "disagree": 0, "too_close_to_tell": 3}}, "PBE0-D3(BJ) against ωB97M-V": {"on_each_member's_sign": {"agree": 3, "disagree": 0}, "on_each_pair's_order": {"agree": 0, "disagree": 0, "too_close_to_tell": 3}, "mean_difference": -1.2, "mean_absolute_difference_as_percent_of_the_mean_size": 6.3, "mean_absolute_difference_in_changes_between_members_as_percent_of_their_mean_size": null}, "r²SCAN-D4 against ωB97M-V": {"on_each_member's_sign": {"agree": 3, "disagree": 0}, "on_each_pair's_order": {"agree": 1, "disagree": 0, "too_close_to_tell": 2}, "mean_difference": 1.37, "mean_absolute_difference_as_percent_of_the_mean_size": 7.2, "mean_absolute_difference_in_changes_between_members_as_percent_of_their_mean_size": null}, "ωB97M(2) against ωB97M-V": {"on_each_member's_sign": {"agree": 3, "disagree": 0}, "on_each_pair's_order": {"agree": 1, "disagree": 0, "too_close_to_tell": 2}, "mean_difference": -0.233, "mean_absolute_difference_as_percent_of_the_mean_size": 1.7, "mean_absolute_difference_in_changes_between_members_as_percent_of_their_mean_size": null}, "CCSD(T) against ωB97M-V": {"on_each_member's_sign": {"agree": 3, "disagree": 0}, "on_each_pair's_order": {"agree": 0, "disagree": 0, "too_close_to_tell": 3}, "mean_difference": 0.233, "mean_absolute_difference_as_percent_of_the_mean_size": 5.6, "mean_absolute_difference_in_changes_between_members_as_percent_of_their_mean_size": null}}}, {"quantity": "the length of the bond that breaks, in Å", "methods_and_checks": ["Relaxed in PBE0-D3(BJ), in the DFT code. On 33 measured gas-phase bond lengths, PBE0-D3(BJ) is off by a mean of 0.009 Å (0.5%), and passes the marks that were set beforehand."], "members": [{"member": "Zr(OMe)4(NCMe)", "PBE0-D3(BJ)": 2.524}, {"member": "Hf(OMe)4(NCMe)", "PBE0-D3(BJ)": 2.47}]}]}